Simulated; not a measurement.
{"formula": "HoOF", "space_group": "R-3m", "property": "Seebeck coefficient against doping and temperature", "of": {"carriers": "holes"}, "method": {"name": "Boltzmann equation at a constant relaxation time, on HSE06's bands without spin–orbit coupling, as our own script fitted them to its levels and r²SCAN's", "program": "Our DFT code and BoltzTraP2 26.3.1", "known_error": "In our only tests with gaps over 1 eV in r²SCAN, on three oxides and TiCoSb, whose gaps reach 2.2 eV, it fell short of all 14 measured coefficients, typically by a third. Those tests were with spin–orbit coupling."}, "notes": ["BoltzTraP2 interpolated the bands from 113 k-points that symmetry leaves distinct, and misses further points near the edges by about 1 meV.", "Each mass is that of one parabolic band with as many holes and the same conductivity or Seebeck coefficient.", "While one sign of carrier conducts, the coefficient depends on how the relaxation time changes with energy, and not on its length. The second set of values has scattering in proportion to the density of states, which in doped crystals missed measurements by more, nearly always falling short, and sometimes had the wrong sign.", "Doping only moves the Fermi level in the static crystal's bands, which is crude at 10²¹ per cm³. Phonon drag and polarons are left out, and whether the crystal can be so doped or so heated isn't calculated.", "The remaining notes are on the crystal's structure and ground state.", "Ho is calculated as trivalent, with its 4f electrons held in the core, so their moment and levels are left out. Its PAW file is pslibrary's, regenerated with an added f projector that was set by agreement with VASP.", "The gap in r²SCAN is usually too narrow, but the 4f levels that are left out, above all Pr's and Tb's, can really lie inside a wide gap, and make the real one narrower still."], "caution": "Some of these results are doubtful; see the notes after them.", "values": {"net_doping_per_cm3": [1e+18, 1e+19, 1e+20, 1e+21], "seebeck_coefficient_microvolt_per_K": {"300 K": [720, 522, 323, 128], "600 K": [779, 580, 382, 185], "900 K": [814, 616, 417, 220]}, "seebeck_coefficient_with_scattering_by_density_of_states_microvolt_per_K": {"300 K": [712, 514, 316, 121], "600 K": [763, 565, 366, 166], "900 K": [789, 591, 392, 192]}, "seebeck_coefficient_by_axis_microvolt_per_K": {"a": {"300 K": [720, 522, 323, 128], "600 K": [778, 579, 381, 183], "900 K": [811, 613, 414, 216]}, "c": {"300 K": [736, 539, 342, 159], "600 K": [949, 751, 555, 371], "900 K": [993, 796, 597, 394]}}, "conductivity_over_relaxation_time_1e18_per_ohm_m_s": {"300 K": [0.011, 0.11, 1.1, 10], "600 K": [0.0099, 0.098, 0.98, 9.5], "900 K": [0.0084, 0.084, 0.84, 8.0]}, "conductivity_over_relaxation_time_by_axis_1e18_per_ohm_m_s": {"a": {"300 K": [0.016, 0.16, 1.6, 16], "600 K": [0.015, 0.15, 1.5, 14], "900 K": [0.012, 0.12, 1.2, 12]}, "c": {"300 K": [0.0001, 0.001, 0.01, 0.11], "600 K": [0.00018, 0.0018, 0.019, 0.22], "900 K": [0.00038, 0.0038, 0.038, 0.43]}}, "fermi_level_below_the_valence_band_top_eV": {"300 K": [-0.17, -0.11, -0.04, 0.04], "600 K": [-0.37, -0.25, -0.13, 0.01], "900 K": [-0.59, -0.41, -0.23, -0.04]}, "conductivity_mass_in_electron_masses": {"300 K": [2.6, 2.6, 2.6, 2.7], "600 K": [2.9, 2.9, 2.9, 3.0], "900 K": [3.3, 3.3, 3.4, 3.5]}, "seebeck_mass_in_electron_masses": {"300 K": [5.8, 5.8, 5.7, 4.9], "600 K": [4.6, 4.6, 4.5, 4.2], "900 K": [4.0, 4.0, 4.0, 3.8]}, "highest_power_factor_over_relaxation_time_1e10_W_per_m_K2_s": {"300 K": 18, "600 K": 32, "900 K": 39}, "doping_at_that_power_factor_per_cm3": {"300 K": 6e+20, "600 K": 1e+21, "900 K": 1e+21}, "seebeck_coefficient_at_that_power_factor_microvolt_per_K": {"300 K": 169, "600 K": 185, "900 K": 220}, "gap_of_these_bands_eV": 6.77}, "structure": {"cell": {"a": 3.765, "c": 18.729}, "sites": [["Ho", "6c", 0, 0, 0.2416], ["O", "6c", 0, 0, 0.1212], ["F", "6c", 0, 0, 0.3695]], "relaxed_in": "r²SCAN", "starting_structure": "a calculated one from the Materials Project"}, "ground_state": {"method": "r²SCAN", "program": "our DFT code", "energy_above_hull_meV_per_atom": 0, "magnetic_order_without_4f_moments": "none"}, "notes_on_the_results": {"notes": ["The bands are r²SCAN's, corrected by a fit to HSE06's own levels at 58 k-points. Near the edges the fit misses a point that is left out of it by about 1 meV, on average.", "The bands have a gap of 6.77 eV, against a gap of 5.65 eV in r²SCAN. The 4f electrons of Ho are held in the core. That leaves out their moments, which would scatter the carriers, and their levels, which may lie in the gap and trap them.", "Within 0.3 eV of their top, the valence bands have maxima at a point near k = (0.33, 0.32, 0.26) (2 valleys) and at Γ (one valley, 0.22 eV lower). Here k is in the reciprocal axes of the conventional cell. Valleys with a barrier of under 15 meV between them count as one.", "These bands leave out spin–orbit coupling, which our DFT code can't give with the PAW files that we made to hold 4f in the core. It would change the coefficient wherever it splits or moves a band's edge. In VASP's r²SCAN, the bands have a gap of 5.63 eV with it, and a gap of 5.65 eV without.", "The values without an axis are for grains of all orientations side by side. It can conduct under 5% as well along c as it does at best, so the coefficient there is of little use.", "The highest power factor is sought among the dopings of 10¹⁷ to 10²¹ per cm³ that give the coefficient the carriers' own sign, and leave the Fermi level within 0.5 eV of the gap. At 600 and 900 K it is still rising at one of those limits.", "The remaining notes are on the crystal's structure and ground state.", "Only estimates put some other structures of this formula higher, so one may still be lower. They rest on stored DFT results in VASP's r²SCAN, shifted by a fit to the scale of our DFT code's r²SCAN. Only the shift depends on structures that a learned potential relaxed."]}, "run_times": {"this_property": ["Our DFT code, r²SCAN single point with band energies, 3 runs (6 atoms, 108 k-points): from 6 s (bands at 10 k-points) to 8 s (bands at 58 k-points) on 4 vCPUs (Intel Xeon), summing to 21 s.", "Gaussian-process model of a hybrid's correction to the bands, 3 runs: 1 s each on 4 vCPUs (AMD EPYC), summing to 3 s.", "Our DFT code, HSE06 single point with band energies, 2 runs (6 atoms, 64 k-points, light settings): 48 s (bands at 20 k-points) and 2.0 min (bands at 28 k-points) on 16 vCPUs (Intel Xeon).", "BoltzTraP2, band interpolation and Boltzmann transport (6 atoms, 4 bands, 113 irreducible k-points): 6 s on 4 vCPUs (AMD EPYC).", "BoltzTraP2, band interpolation and search for valleys (6 atoms, 4 bands, 113 irreducible k-points): 4 s on 4 vCPUs (AMD EPYC).", "Together these used 47 vCPU-minutes."]}}